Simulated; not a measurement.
{"formula": "CaWO4", "space_group": "I4_1/a", "property": "core-level binding energy in X-ray photoemission", "of": {"line": "Ca 2p3/2"}, "method": {"name": "HSE06 without the valence electrons' spin–orbit coupling, with a core electron taken out of one atom in a supercell of 96 atoms, and the valence electrons relaxed (ΔSCF)", "program": "dft", "known_error": "In our tests without moments, this calculation in HSE06 missed 25 measured lines of B to Ti by 0.45 eV on average, mostly on the low side."}, "notes": ["The hole leaves the supercell charged. The DFT code adds 0.53 eV for its periodic images, with the electrons' permittivity of 3.6 that it gives in r²SCAN.", "Counted from the valence band's top, an energy tells as much of that top as of the atom's charge, and a spectrum that is counted from the Fermi level would lie higher.", "The energies are the calculation's own, with no measured line to set their scale. In the supercell, the DFT code's search for a lower state of the electrons was off. Satellites, vibrations and surfaces are left out.", "The remaining notes are on the crystal's structure and ground state.", "In a wide-gap oxide of Ti, V, Nb, Ta, Mo or W, the gap in r²SCAN is typically 0 to 15% below the measured edge of absorption, by our tests."], "values": {"binding_energy_from_the_valence_band_top_eV": 342.81, "counted_from": "the valence band's top"}, "structure": {"origin_choice": 2, "cell": {"a": 5.243, "c": 11.342}, "sites": [["Ca", "4a", 0, 0.25, 0.125], ["W", "4b", 0, 0.25, 0.625], ["O", "16f", 0.1533, 0.0086, 0.711]], "relaxed_in": "r²SCAN", "starting_structure": "a measured one from the Crystallography Open Database"}, "ground_state": {"method": "r²SCAN", "program": "dft", "energy_above_hull_meV_per_atom": 0, "magnetic_order": "none"}, "notes_on_the_results": {"notes": ["The same calculation in plain r²SCAN gives 346.05 eV. Part of that difference is the core's own, and alike in all of the element's crystals.", "The remaining notes are on the crystal's structure and ground state.", "An estimate puts this formula's other structure higher. It rests on a stored DFT result in the DFT code's r²SCAN+rVV10, shifted by a fit to the scale of the DFT code's r²SCAN. Only the shift depends on a structure that a learned potential relaxed."]}, "run_times": {"this_property": ["HSE06 single point (12 atoms, 72 k-points): 9 s on 16 vCPUs (AMD EPYC).", "r²SCAN DFPT permittivity and Born charges with their ground state (12 atoms, 75 k-points, further k-points of its own for the field's response): 5 s on 16 vCPUs (AMD EPYC).", "pydefect, image-charge correction: 2 s on 4 vCPUs (AMD EPYC).", "HSE06 ΔSCF core-level binding energy from a ground state and a spin-polarised core-hole run (96 atoms, 9 k-points): 23 min on 32 vCPUs (AMD EPYC).", "r²SCAN single point (12 atoms, 72 k-points): 4 s on 4 vCPUs (AMD EPYC).", "r²SCAN ΔSCF core-level binding energy from a ground state and a spin-polarised core-hole run (96 atoms, 9 k-points): 70 s on 16 vCPUs (AMD EPYC).", "Together these used 12 vCPU-hours."]}}